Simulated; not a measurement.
{"formula": "NaAg2", "space_group": "Fd-3m", "property": "Seebeck coefficient against doping and temperature", "of": {"carriers": "electrons"}, "method": {"name": "Boltzmann equation at a constant relaxation time, on r²SCAN's bands with spin–orbit coupling", "program": "The DFT code and BoltzTraP2 26.3.1", "known_error": "In our tests on six undoped semimetals at 300 K, it had the wrong sign in four, and missed the measured coefficients by 9 to 177 μV/K. In later tests with the DFT code on ScAs and WSi₂, whose bands overlap by over 1 eV, it had the right signs, and missed their small coefficients by up to 7 μV/K. Our only test on a doped crystal whose bands overlap by over 0.1 eV in r²SCAN was Cu₃SbSe₄, which is really a semiconductor, and there it missed measured coefficients by up to 340 μV/K."}, "notes": ["Each mass is that of one parabolic band with as many electrons and the same conductivity or Seebeck coefficient. Those are of the electrons alone, and count the undoped crystal's own among them.", "While one sign of carrier conducts, the coefficient depends on how the relaxation time changes with energy, and not on its length. The second set of values has scattering in proportion to the density of states, which in doped crystals missed measurements by more, nearly always falling short, and sometimes had the wrong sign. Among undoped semimetals it had the measured sign in CoSi, NbP, NbAs, TaAs and ScAs, but on r²SCAN's bands not in Fe₂VAl.", "Doping only moves the Fermi level in the static crystal's bands, which is crude at 10²¹ per cm³. Phonon drag and polarons are left out, and whether the crystal can be so doped or so heated isn't calculated."], "caution": "Some of these results are doubtful; see the notes after them.", "values": {"seebeck_coefficient_microvolt_per_K": null}, "structure": {"origin_choice": 2, "cell": {"a": 7.916}, "sites": [["Na", "8a", 0.125, 0.125, 0.125], ["Ag", "16d", 0.5, 0.5, 0.5]], "relaxed_in": "r²SCAN", "starting_structure": "a measured one from the Crystallography Open Database"}, "ground_state": {"method": "r²SCAN", "program": "dft", "energy_above_hull_meV_per_atom": 0, "magnetic_order": "none"}, "notes_on_the_results": {"notes": ["The interpolation misses further points by about 17 meV, which is more than our check allows. So the figures are only a guide, and aren't counted as this crystal's values.", "The undoped crystal's own electrons and holes change the coefficient by 10 μV/K or more up to 10²¹ per cm³ at 300 K, up to 10²¹ at 600 K and up to 10²¹ at 900 K, and the second set's often at heavier doping and lower temperature too. Those values, of which some even have their sign reversed, hang on the overlap, and on giving electrons and holes the same relaxation time. r²SCAN can close a real gap.", "The bands have an overlap of 2.46 eV, against an overlap of 2.51 eV without spin–orbit coupling. A narrow gap or an overlap can change much with the method, and these results with it.", "Within 0.3 eV of their bottom, the conduction bands have minima at W (6 valleys). Valleys with a barrier of under 15 meV between them count as one.", "BoltzTraP2 interpolated the bands from 607 k-points that symmetry leaves distinct, and misses further points in and around the overlap by about 17 meV.", "If the real crystal has a gap, even HSE06 may leave it too narrow or closed, since the structure was relaxed without one, which can move the bonds that set it.", "The undoped values hang on the overlap, and the coefficient above all on the assumption that electrons and holes have the same relaxation time. At 300, 600 and 900 K the two sets disagree even in its sign, so the bands alone don't settle it.", "The highest power factor is sought among the dopings of 10¹⁷ to 10²¹ per cm³ that give the coefficient the carriers' own sign, and leave the Fermi level within 0.5 eV of the overlap. At 300, 600 and 900 K it is still rising at one of those limits. At 300, 600 and 900 K its coefficient is under 100 μV/K in size, so the carriers' own conduction of heat would leave a poor thermoelectric.", "The remaining notes are on the crystal's structure and ground state.", "Learned potentials relaxed some other structures of this formula and put them higher, and DFT didn't calculate them, so one may still be lower."]}, "run_times": {"this_property": ["r²SCAN+SOC single point with band energies, 4 runs (6 atoms, 432 k-points): from 6 s (bands at 20 k-points) to 23 s (bands at 254 k-points) on 16 vCPUs (AMD EPYC), summing to 58 s.", "BoltzTraP2, band interpolation and Boltzmann transport (6 atoms, 6 bands, 607 irreducible k-points): 21 s on 4 vCPUs (AMD EPYC).", "BoltzTraP2, band interpolation and search for valleys (6 atoms, 6 bands, 607 irreducible k-points): 18 s on 4 vCPUs (AMD EPYC).", "Together these used 18 vCPU-minutes."]}}